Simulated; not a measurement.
{"material": "Al₃Sc(111) on La₂O₃(0001) (A-type sesquioxide structure)", "family": "metal films on ceramics with which they would react", "design": {"metal": "Al3Sc(111)", "substrate": "La2O3(0001)"}, "interface": "Al₃Sc(111) on La₂O₃(0001) (A-type sesquioxide structure)", "metal_structure": "L1₂", "model": "A clean film on a clean face, at 0 K. It is strained to a common cell with at least six of its atoms to a layer, and never to a smaller one or a multiple of that, even where the two lattices match, so it usually meets the face at many different sites. The work of adhesion is the work to part them, or twice the metal's surface energy if that is less. The contact angle follows from it by the Young–Dupré equation.", "method": "r²SCAN+rVV10 with PAW at 450 eV, in the DFT code. The learned potential PET-MAD searched for the face's reconstruction and the film's placing, and DFT relaxed the lowest that it found, with the ceramic's lower half held and the film's outer layers rigid. There is no dipole correction. Each material's crystal and surface energy, and an insulator's band edges, were calculated once beforehand, and aren't among this design's timed runs.", "check_against_measurements": {"summary": "This method failed its check. On 45 pairs that would react, changes in the work of adhesion were 1.3 J/m² from those of liquid drops, mostly read at second hand, where 0.45 was allowed and predicting none gives 0.94. Under half of the large changes had the right sign. The drops' works were divided by 0.78, for temperature. A real drop lies on the products of its reaction, while this film lies on the unreacted crystal. The angle was not scored, and the height and any barrier are unchecked.", "properties": {}}, "known_limit": "The work to part is the strained film's, while the metal's surface energy is the unstrained one. The contact angle, the cap on the work of adhesion and any interface energy therefore mix the two, and may be biased where the strain changes the film's area by over 5%, as it does in this cell. The size of that bias wasn't calculated.", "warnings": ["The film is perfectly ordered, and none of its elements is let gather at a face. Its contact angle is only formal."], "work_of_adhesion_J_per_m2": 1.18, "work_to_part_J_per_m2": 1.18, "work_to_part_before_sides_relax_J_per_m2": 2.16, "work_to_part_by_PET_MAD_J_per_m2": 1.05, "given_back_as_sides_relax_J_per_m2": {"film": 0.4, "ceramic": 0.59}, "contact_angle_degrees": 102, "metal_surface_energy_J_per_m2": 1.5, "ceramic_surface_energy_mean_of_both_faces_J_per_m2": 0.98, "first_layer_above_highest_ceramic_atom_angstrom": 2.05, "first_layer_to_nearest_ceramic_atom": {"Al–O": {"least_angstrom": 1.85, "mean_angstrom": 2.89, "film_atoms": 9, "film_atoms_near_the_least": 3, "near_means_within_angstrom": 0.35}, "Al–La": {"least_angstrom": 3.18, "mean_angstrom": 3.34, "film_atoms": 9, "film_atoms_near_the_least": 9, "near_means_within_angstrom": 0.35}, "Sc–O": {"least_angstrom": 2.09, "mean_angstrom": 2.09, "film_atoms": 3, "film_atoms_near_the_least": 3, "near_means_within_angstrom": 0.35}, "Sc–La": {"least_angstrom": 3.39, "mean_angstrom": 3.39, "film_atoms": 3, "film_atoms_near_the_least": 3, "near_means_within_angstrom": 0.35}}, "in_the_top_angstrom_of_a_cell_of_the_bare_face": "1 O and 1 La", "area_angstrom2": 93.6, "film_principal_strains": [0.0402, 0.0402], "angle_as_laid_between_film_shortest_in_plane_bond_and_face_shortest_repeat_degrees": 10.9, "k_mesh": [3, 3, 1], "electron_barrier_with_HSE06_edges_eV": 1.23, "ceramic_HSE06_gap_on_its_mesh_eV": 5.29, "barrier_range_over_the_middle_atoms_eV": 0.39, "barrier_definition": "The bulk's HSE06 conduction edge, lined up on the electrostatic potential at the slab's middle atoms, less the slab's r²SCAN+rVV10 Fermi level. The range is the span of those atoms' line-ups. That span is between single sites of a thin, relaxed slab, and isn't the mean's error. In 173 test designs the innermost atoms alone moved the mean by at most about 0.25 eV.", "bulk_HSE06_and_r2SCAN_edges_seconds_on_16_CPUs": 53, "crystals": ["Al₃Sc is indexed in Pm-3m, with a = 4.079 Å, as DFT relaxed it. It started from the Materials Project's entry mp-2121, which PET-MAD relaxed first."], "structure_relaxed_by_PET_MAD": {"cell_angstrom": [[-9.822, 3.402, 0.0], [1.964, -10.207, 0.0], [0.0, 0.0, 30.879]], "elements": ["O", "O", "O", "O", "O", "O", "O", "La", "La", "La", "La", "La", "La", "La", "O", "O", "O", "O", "O", "O", "O", "La", "La", "La", "La", "La", "La", "La", "O", "O", "O", "O", "O", "O", "O", "O", "O", "O", "O", "O", "O", "O", "La", "La", "La", "La", "La", "La", "La", "O", "O", "O", "O", "O", "O", "O", "La", "La", "La", "La", "La", "La", "La", "O", "O", "O", "O", "O", "O", "O", "Al", "Al", "Al", "Al", "Al", "Al", "Al", "Al", "Al", "Sc", "Sc", "Sc", "Al", "Al", "Al", "Al", "Al", "Al", "Al", "Al", "Al", "Sc", "Sc", "Sc", "Al", "Al", "Al", "Al", "Al", "Al", "Al", "Al", "Al", "Sc", "Sc", "Sc", "Al", "Al", "Al", "Al", "Al", "Al", "Al", "Al", "Al", "Sc", "Sc", "Sc"], "positions_angstrom": [[-3.923, -4.532, 5.5], [-5.888, -1.13, 5.5], [-7.852, 2.272, 5.5], [0.006, -4.532, 5.5], [-1.959, -1.13, 5.5], [-1.959, -7.935, 5.5], [-7.852, -4.532, 5.5], [-1.947, -5.658, 6.103], [-3.911, -2.256, 6.103], [-5.876, 1.147, 6.103], [-7.84, -2.256, 6.103], [0.018, -2.256, 6.103], [0.018, -9.06, 6.103], [-5.876, -5.658, 6.103], [-3.948, -6.819, 7.606], [-5.912, -3.417, 7.606], [-7.876, -0.014, 7.606], [-0.019, -6.819, 7.606], [-1.983, -3.417, 7.606], [-3.948, -0.014, 7.606], [-0.019, -0.014, 7.606], [-3.925, -4.534, 9.084], [-5.889, -1.131, 9.084], [-7.853, 2.271, 9.084], [0.004, -4.534, 9.084], [-1.96, -1.131, 9.084], [-1.96, -7.936, 9.084], [-7.853, -4.534, 9.084], [-1.964, -5.67, 9.743], [-3.929, -2.268, 9.743], [-5.893, 1.134, 9.743], [-7.857, -2.268, 9.743], [-0.0, -2.268, 9.743], [-0.0, -9.073, 9.743], [-5.893, -5.67, 9.743], [-3.892, -4.539, 11.618], [-5.89, -1.133, 11.532], [-7.936, 2.289, 11.56], [-0.017, -4.563, 11.617], [-1.904, -1.074, 11.557], [-1.974, -7.905, 11.614], [-7.832, -4.616, 11.557], [-1.963, -5.67, 12.178], [-3.896, -2.209, 12.154], [-5.959, 1.136, 12.155], [-7.821, -2.325, 12.157], [-0.015, -2.293, 12.206], [-0.014, -9.045, 12.203], [-5.862, -5.671, 12.206], [-4.295, -6.999, 13.894], [-5.633, -3.286, 13.695], [-7.878, -0.286, 13.699], [0.367, -7.032, 13.894], [-1.944, -2.975, 13.89], [-4.16, 0.179, 13.692], [1.977, -10.206, 14.28], [-3.834, -4.377, 15.124], [-5.888, -1.132, 14.999], [-7.824, 2.511, 15.551], [0.098, -4.696, 15.136], [-1.754, -1.279, 15.549], [-2.136, -7.94, 15.127], [-8.068, -4.638, 15.546], [-1.956, -5.67, 14.683], [-4.013, -2.066, 16.125], [-6.005, 0.952, 16.134], [-7.623, -2.29, 16.134], [0.37, -2.6, 16.186], [-0.453, -9.215, 16.18], [-5.769, -5.201, 16.188], [-6.029, -7.47, 18.668], [-13.943, 1.499, 17.963], [-10.191, -2.737, 18.312], [-12.955, -3.402, 18.309], [-9.314, -8.031, 18.665], [-7.426, -2.271, 17.972], [-4.126, -9.437, 17.971], [-12.151, -0.671, 18.306], [-8.165, -4.919, 18.664], [-5.348, -4.764, 18.182], [-10.85, -5.671, 18.178], [-9.284, 0.228, 18.182], [-6.78, -3.955, 20.72], [-12.752, -5.104, 20.561], [-10.81, 0.514, 20.702], [-13.732, 0.002, 20.562], [-9.838, -4.489, 20.701], [-5.899, -9.148, 20.725], [-4.831, -6.226, 20.707], [-10.83, -7.307, 20.726], [-8.817, -1.696, 20.567], [-5.874, -1.135, 20.455], [-11.768, -2.267, 20.766], [-7.835, -6.806, 20.754], [-13.403, -1.702, 23.023], [-9.474, -6.238, 23.023], [-7.51, -0.568, 23.023], [-6.528, -5.671, 23.023], [-12.421, -6.806, 23.023], [-10.456, -1.135, 23.023], [-5.546, -2.836, 23.023], [-11.439, -3.97, 23.023], [-7.51, -8.507, 23.023], [-4.564, -7.94, 23.023], [-12.421, 1.133, 23.023], [-8.492, -3.403, 23.023], [-6.2, -7.372, 25.379], [-14.058, 1.7, 25.379], [-10.129, -2.836, 25.379], [-13.076, -3.403, 25.379], [-9.147, -7.94, 25.379], [-7.183, -2.269, 25.379], [-4.236, -9.641, 25.379], [-12.093, -0.568, 25.379], [-8.165, -5.104, 25.379], [-5.218, -4.537, 25.379], [-11.111, -5.671, 25.379], [-9.147, -0.001, 25.379]]}, "structure_relaxed_by_DFT": {"cell_angstrom": [[-9.822, 3.402, 0.0], [1.964, -10.207, 0.0], [0.0, 0.0, 30.879]], "elements": ["O", "O", "O", "O", "O", "O", "O", "La", "La", "La", "La", "La", "La", "La", "O", "O", "O", "O", "O", "O", "O", "La", "La", "La", "La", "La", "La", "La", "O", "O", "O", "O", "O", "O", "O", "O", "O", "O", "O", "O", "O", "O", "La", "La", "La", "La", "La", "La", "La", "O", "O", "O", "O", "O", "O", "O", "La", "La", "La", "La", "La", "La", "La", "O", "O", "O", "O", "O", "O", "O", "Al", "Al", "Al", "Al", "Al", "Al", "Al", "Al", "Al", "Sc", "Sc", "Sc", "Al", "Al", "Al", "Al", "Al", "Al", "Al", "Al", "Al", "Sc", "Sc", "Sc", "Al", "Al", "Al", "Al", "Al", "Al", "Al", "Al", "Al", "Sc", "Sc", "Sc", "Al", "Al", "Al", "Al", "Al", "Al", "Al", "Al", "Al", "Sc", "Sc", "Sc"], "positions_angstrom": [[-3.923, -4.532, 5.5], [-5.888, -1.13, 5.5], [-7.852, 2.272, 5.5], [0.006, -4.532, 5.5], [-1.959, -1.13, 5.5], [-1.959, -7.935, 5.5], [-7.852, -4.532, 5.5], [-1.947, -5.658, 6.103], [-3.911, -2.256, 6.103], [-5.876, 1.147, 6.103], [-7.84, -2.256, 6.103], [0.018, -2.256, 6.103], [0.018, -9.06, 6.103], [-5.876, -5.658, 6.103], [-3.948, -6.819, 7.606], [-5.912, -3.417, 7.606], [-7.876, -0.014, 7.606], [-0.019, -6.819, 7.606], [-1.983, -3.417, 7.606], [-3.948, -0.014, 7.606], [-0.019, -0.014, 7.606], [-3.925, -4.534, 9.084], [-5.889, -1.131, 9.084], [-7.853, 2.271, 9.084], [0.004, -4.534, 9.084], [-1.96, -1.131, 9.084], [-1.96, -7.936, 9.084], [-7.853, -4.534, 9.084], [-1.964, -5.67, 9.743], [-3.929, -2.268, 9.743], [-5.893, 1.134, 9.743], [-7.857, -2.268, 9.743], [0.0, -2.268, 9.743], [0.0, -9.073, 9.743], [-5.893, -5.67, 9.743], [-3.89, -4.539, 11.594], [-5.889, -1.132, 11.536], [-7.917, 2.29, 11.51], [-0.02, -4.562, 11.59], [-1.914, -1.089, 11.511], [-1.974, -7.905, 11.59], [-7.842, -4.6, 11.509], [-1.961, -5.67, 12.209], [-3.878, -2.213, 12.167], [-5.961, 1.152, 12.168], [-7.833, -2.336, 12.168], [0.005, -2.286, 12.22], [-0.013, -9.064, 12.22], [-5.876, -5.66, 12.221], [-4.281, -6.968, 13.783], [-5.755, -3.348, 13.623], [-7.881, -0.146, 13.621], [0.335, -7.017, 13.778], [-1.92, -3.009, 13.788], [-4.043, 0.103, 13.624], [1.973, -10.2, 14.082], [-3.865, -4.425, 15.124], [-5.888, -1.129, 14.894], [-7.823, 2.487, 15.459], [0.067, -4.631, 15.127], [-1.787, -1.26, 15.459], [-2.08, -7.941, 15.134], [-8.04, -4.601, 15.447], [-1.959, -5.67, 14.683], [-4.025, -2.082, 15.956], [-5.998, 0.958, 15.959], [-7.64, -2.26, 15.964], [0.316, -2.501, 16.134], [-0.35, -9.216, 16.129], [-5.829, -5.277, 16.128], [-5.825, -7.556, 18.631], [-14.011, 1.409, 17.796], [-10.211, -2.682, 18.185], [-12.914, -3.416, 18.19], [-9.539, -8.208, 18.64], [-7.474, -2.177, 17.804], [-4.021, -9.431, 17.8], [-12.2, -0.705, 18.186], [-8.198, -4.676, 18.625], [-5.403, -4.801, 18.123], [-10.797, -5.693, 18.124], [-9.295, 0.288, 18.127], [-6.748, -3.953, 20.683], [-12.767, -5.089, 20.493], [-10.789, 0.483, 20.668], [-13.719, 0.005, 20.49], [-9.87, -4.495, 20.659], [-5.921, -9.18, 20.682], [-4.834, -6.202, 20.662], [-10.871, -7.274, 20.69], [-8.833, -1.72, 20.49], [-5.882, -1.133, 20.228], [-11.774, -2.269, 20.637], [-7.852, -6.809, 20.502], [-13.411, -1.702, 22.927], [-9.482, -6.238, 22.927], [-7.518, -0.568, 22.927], [-6.536, -5.671, 22.927], [-12.429, -6.805, 22.927], [-10.464, -1.135, 22.927], [-5.554, -2.836, 22.927], [-11.446, -3.97, 22.927], [-7.518, -8.506, 22.927], [-4.571, -7.939, 22.927], [-12.429, 1.134, 22.927], [-8.5, -3.403, 22.927], [-6.208, -7.372, 25.282], [-14.066, 1.701, 25.282], [-10.137, -2.836, 25.282], [-13.084, -3.403, 25.282], [-9.155, -7.939, 25.282], [-7.19, -2.269, 25.282], [-4.244, -9.64, 25.282], [-12.101, -0.568, 25.282], [-8.173, -5.104, 25.282], [-5.226, -4.537, 25.282], [-11.119, -5.671, 25.282], [-9.155, -0.0, 25.282]]}, "notes_on_the_results": {"warnings": ["The ceramic's top, from which the height is taken, is at its highest O, and 0.36 Å above the bare face's. Of the atoms in its outer 1 Å, 6 of 7 O have risen by 0.18 to 0.36 Å, 3 of 7 La have risen by 0.28 to 0.29 Å, 1 of 7 O has sunk by 1.09 Å and 1 of 7 La has sunk by 0.27 Å. The rest have kept their heights within 0.1 Å.", "By PET-MAD's energies of known phases, these two would react, by 0.10 eV an atom. This is their contact before any new phase has grown."]}, "run_times": ["search of a film's placings with PET-MAD (118 atoms): 100 s on 16 vCPUs (AMD EPYC).", "r²SCAN+rVV10 relaxation of a slab, 5 runs (48 to 118 atoms): 25 to 576 s each on 16 vCPUs (AMD EPYC, Intel Xeon).", "r²SCAN+rVV10 levels of a slab (118 atoms): 68 s on 16 vCPUs (Intel Xeon)."]}